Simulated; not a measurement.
{"subject": "Ge with Cd on 0.781% of the Ge sites (3.4×10²⁰ cm⁻³)", "series": ["Dopants on 0.781% of the Ge sites of Ge (3.4×10²⁰ cm⁻³)", "Cd in Ge"], "host": {"name": "Ge", "space_group": "Fd-3m", "conventional_vectors_ang": {"a": [5.676, 0.0, 0.0], "b": [0.0, 5.676, 0.0], "c": [0.0, 0.0, 5.676]}, "about": "Its lattice was relaxed beforehand in our DFT code, with r²SCAN. Its conduction edge is taken at L, whose valleys hold nearly all of its electrons, though at this lattice most of these methods put the valley at Γ a little lower.", "conduction_edge_at": "L", "valence_edge_at": "Γ"}, "cell": {"about": "One neutral dopant in a periodic cell with the undoped lattice, so the dopants form an ordered array, all of them substitutional, with no pairs, clusters or compensating defects. It doesn't show whether so much can be dissolved, or how much of it would be active in a real sample. In particular, one neutral dopant can't form a negative DX centre by taking another's electron.", "formula": "Ge127Cd", "nearest_dopants_apart_ang": 16.1, "vectors_ang": [[0.0, 11.353, 11.353], [11.353, 0.0, 11.353], [11.353, 11.353, 0.0]]}, "structure": {"method": "r²SCAN in VASP 6.6.1 (our patched build), on a k-mesh of 3×3×3, through Γ, with our own optimiser. PBEsol first relaxed 6 starts with no symmetry in a cell of 64 atoms: the dopant on its site, with its neighbours moved out or in, with a bond broken in either of two ways, and shaken. r²SCAN then relaxed the lowest few there, each with the symmetry that it nearly had, and the best once more with no symmetry and a bond stretched. The lowest, and up to three others that might be lower at this concentration, were then relaxed in this cell. A form with less symmetry is taken only if it's lower by about 0.03 eV. In r²SCAN, a dopant whose valence differs from the replaced atom's began with a moment, and unless one is given lost it, or was lower without it. A hybrid's own relaxation, which wasn't run, might trap a carrier that this leaves free.", "site": "Ge site, beside 4 Ge", "point_group": "-43m", "keeps_the_site's_symmetry": true, "dopant's_move_ang": 0.0, "bonds_ang": ["Ge 2.532", "Ge 2.532", "Ge 2.532", "Ge 2.532"], "the_replaced_atom's_bonds_ang": ["Ge 2.458", "Ge 2.458", "Ge 2.458", "Ge 2.458"], "atoms_near_the_dopant_ang": ["Cd 0.000 0.000 0.000", "Ge -1.462 1.462 1.462", "Ge 1.462 -1.462 1.462", "Ge -1.462 -1.462 -1.462", "Ge 1.462 1.462 -1.462", "Ge 2.847 2.847 -0.019", "Ge -2.847 -2.847 -0.019", "Ge 2.847 -0.019 2.847", "Ge 0.019 -2.847 2.847", "Ge -2.847 -0.019 -2.847", "Ge 0.019 2.847 -2.847", "Ge -0.019 2.847 2.847", "Ge -2.847 0.019 2.847", "Ge -2.847 2.847 0.019", "Ge -0.019 -2.847 -2.847", "Ge 2.847 0.019 -2.847", "Ge 2.847 -2.847 0.019"]}, "lattice_strain": {"method": "r²SCAN in VASP 6.6.1 (our patched build): the doped cell's stress, less the undoped cell's and corrected for the plane waves' cutoff and the forces left on its atoms, over the host's stiffness. This is the strain that would free the cell, to first order, averaged over the dopant's orientations. It includes the free carriers' own effect. The bands below are at the undoped lattice, and the gap's further change is the undoped host's under this strain, in r²SCAN.", "known_error": "Against measured lattices, for 17 dopants in Si, Ge, diamond, GaAs, GaSb and two oxides, the median error in the strain over the dopants' density was 0.25 Å³, or 9%, with every sign right, which passed our check. In those oxides, Nb's in SrTiO₃ was 1% too large, and Sn's in In₂O₃ 37% too small. It has no layered host.", "mean_linear_strain_percent": 0.113, "linear_strain_over_the_dopants'_density_ang3": 3.32, "gap's_further_change_eV": -0.012}, "bands": {"method": "Each method is a self-consistent run in VASP 6.6.1 (our patched build) on the structure above, with a Gaussian smearing of 0.08 eV and no spin–orbit coupling. Our own script unfolds its orbitals by projecting them on the host's Bloch states. A doped cell's band edge is where most of the weight of the host's edge state has gone, so the dopant's own states may lie in the gap beyond it. Where the dopant splits degenerate states, an edge or valley is the mean of those that fold onto one k-point of the cell. Changes are from the same cell with no dopant, and an edge's own shift is against the mean potential at the cores of the host's atoms beyond the dopant's neighbours. A share on an atom is that of the weight within all the atoms' spheres. Carriers count as free where over half of their orbital (or 35%, if that gives a whole number of them) lies on the host's few states nearest the edge, or nearly all on its nearest dozen, and the edge itself holds some. Two filled orbitals that share one such state evenly count as one. The plane waves reach 330 eV, with the PAW files Cd_GW and Ge_GW. The undoped host's Fermi surface for that many carriers comes from fine k-meshes of its primitive cell, in the same method, at 0 K, and gives the rigid bands' values. The unfolded band's shift and slope at 4 pairs of k-points then give the values with the dopant, and those with the same carriers in a uniform background in its place. Those points lie away from the array's Bragg planes, on HSE06's surface for the nearest of 0.5, 1, 2 or 3 carriers in the cell. An ordered array also slows an orbital just by mixing in the host's states that it folds nearby, as a random alloy wouldn't. So the slope is divided by that which the same mixture of up to 14 of the nearest would have in the rigid bands. The Fermi level and the edges keep the array's repulsion between those states, except among nearly level ones, whose mean is taken. The optical mass is ne²/ε₀ωp², with ωp unscreened, so a measured plasma edge lies lower by about √ε∞. It has no enhancement by phonons. None of these functionals has the carriers' dynamical screening, which narrows a real doped crystal's gap, and only the hybrid has part of their exchange. The absorption edge is the lowest vertical transition that the carriers don't block, whether or not it's allowed, with no excitons or band tails. The band that holds no carriers is taken to shift as its edge does.", "known_error": "The masses missed our check against measured plasma energies: for 10 pairs of host and dopant, HSE06's median error was 32%, and the meta-GGAs' 19 to 34%. In HSE06, Mo in In₂O₃ got no mass, and counts as a miss. P in Ge was within 1%, Sn in In₂O₃ about 10% too light, C in GaAs 45% too heavy, and Nb in SrTiO₃ 65% too light. Two labs' masses for Al in ZnO themselves differ by a factor of 1.8. The rise of the absorption edge, or of the Fermi level over the valence edge, missed our check: for 10 donors in oxides and GaN, HSE06's was always above the measured one, by a median of 0.24 eV, or 82%, and the meta-GGAs' by 0.23 to 0.29 eV. It had the right order in 39 of the 41 pairs of one lab's samples that differ by over 0.05 eV. The gap's narrowing by carriers missed our check: for Si in β-Ga₂O₃ and Zn in GaAs, HSE06 gave only about 12% of that inferred from measurements, and the meta-GGAs about 5%. Which of a dopant's carriers are bound, and its own levels, weren't checked against measurements, and one dopant in a cell can't be a mixture of charge states. Mo on 6.25% of In₂O₃'s In sites has no free electrons here in HSE06, though measured Mo-doped films have 2 to 5×10²⁰ cm⁻³. In our tests on F in ZnO and Al in Si, a cutoff of 620 eV with finer grids moved the meta-GGAs' change of gap, Fermi level and mass by at most 1%. For Al in 54 atoms of Si, a finer k-mesh moved HSE06's by 3%, 1% and under 1%. The array's shape matters. For 147 dopants in two shapes of cell, scaled to one concentration, r²SCAN's change of gap differed by a median of 0.012 eV (28% of it), and for one in ten by over 0.04 eV, or more than its own size. Between two shapes of cell, for 120 donors and acceptors in r²SCAN, the dopant's effect on the Fermi level differed by a median of 0.006 eV (2% of its depth), and for one in ten by over 0.04 eV (9%). Its effect on the mass differed by under 4% of the mass for nine in ten.", "r²SCAN, a meta-GGA": {"k_mesh": "5×5×5, through Γ", "spin": "It was started with a moment, and lost it.", "outcome": "Each dopant gives 2 free holes to the host's valence band, or 6.8×10²⁰ cm⁻³.", "undoped_gap_eV": 0.448, "gap_change_eV": -0.16, "conduction_edge": {"shift_eV": 0.036, "weight_kept_percent": 96, "on_the_dopant_percent": 0.2, "split_between": [{"shift_eV": 0.023, "weight_percent": 74}, {"shift_eV": 0.104, "weight_percent": 18}]}, "valence_edge": {"shift_eV": 0.195, "weight_kept_percent": 75, "on_the_dopant_percent": 5.7, "split_between": [{"shift_eV": -0.369, "weight_percent": 24}, {"shift_eV": 0.195, "weight_percent": 75}]}, "next_valleys": [{"band": "conduction", "at": "Γ", "from_the_edge_when_undoped_eV": -0.062, "change_eV": 0.001}, {"band": "conduction", "at": "0.81 of the way from Γ to X", "from_the_edge_when_undoped_eV": 0.346, "change_eV": 0.0}], "free_holes": {"undoped_in_a_uniform_background": {"gap_change_eV": 0.008, "fermi_level_below_the_valence_edge_eV": 0.327, "absorption_edge's_rise_eV": 0.599, "optical_mass_in_electron_masses": 0.282, "unscreened_plasma_energy_eV": 1.83}, "undoped_with_rigid_bands": {"fermi_level_below_the_valence_edge_eV": 0.328, "absorption_edge's_rise_eV": 0.602, "optical_mass_in_electron_masses": 0.282, "unscreened_plasma_energy_eV": 1.83, "states_at_the_fermi_level_per_eV_cm3": 3.4e+21}, "rigid_bands'_change_with_spin_orbit_coupling": {"fermi_level's_depth_eV": 0.091, "optical_mass_percent": 14}}, "notes": ["We couldn't follow the unfolded band at the sampled k-points, where the dopant mixes strongly with it or another band crosses it, so it's given no Fermi level or mass.", "In this method the undoped conduction band has another state 0.06 eV further into the gap than the edge that is followed, and so a narrower gap than is given."]}, "TASK, a meta-GGA made for band gaps": {"k_mesh": "5×5×5, through Γ", "spin": "It was started with a moment, and lost it.", "outcome": "Each dopant gives 2 free holes to the host's valence band, or 6.8×10²⁰ cm⁻³.", "undoped_gap_eV": 0.785, "gap_change_eV": -0.178, "conduction_edge": {"shift_eV": 0.037, "weight_kept_percent": 96, "on_the_dopant_percent": 0.2, "split_between": [{"shift_eV": 0.025, "weight_percent": 74}, {"shift_eV": 0.102, "weight_percent": 19}]}, "valence_edge": {"shift_eV": 0.216, "weight_kept_percent": 75, "on_the_dopant_percent": 5.8, "split_between": [{"shift_eV": -0.408, "weight_percent": 24}, {"shift_eV": 0.216, "weight_percent": 75}]}, "next_valleys": [{"band": "conduction", "at": "Γ", "from_the_edge_when_undoped_eV": -0.077, "change_eV": 0.001}, {"band": "conduction", "at": "0.81 of the way from Γ to X", "from_the_edge_when_undoped_eV": 0.439, "change_eV": -0.002}], "free_holes": {"undoped_in_a_uniform_background": {"gap_change_eV": 0.008, "fermi_level_below_the_valence_edge_eV": 0.36, "absorption_edge's_rise_eV": 0.639, "optical_mass_in_electron_masses": 0.263, "unscreened_plasma_energy_eV": 1.89}, "undoped_with_rigid_bands": {"fermi_level_below_the_valence_edge_eV": 0.361, "absorption_edge's_rise_eV": 0.641, "optical_mass_in_electron_masses": 0.262, "unscreened_plasma_energy_eV": 1.89, "states_at_the_fermi_level_per_eV_cm3": 3.1e+21}}, "notes": ["We couldn't follow the unfolded band at the sampled k-points, where the dopant mixes strongly with it or another band crosses it, so it's given no Fermi level or mass.", "In this method the undoped conduction band has another state 0.08 eV further into the gap than the edge that is followed, and so a narrower gap than is given."]}, "LAK, a meta-GGA made for gaps and bonding": {"k_mesh": "5×5×5, through Γ", "spin": "It was started with a moment, and lost it.", "outcome": "The dopant mixes so strongly with the host's valence band that its holes are neither clearly free nor clearly bound, so they are given no number, Fermi level or mass.", "undoped_gap_eV": 0.754, "conduction_edge": {"shift_eV": 0.034, "weight_kept_percent": 96, "on_the_dopant_percent": 0.1, "split_between": [{"shift_eV": 0.023, "weight_percent": 84}, {"shift_eV": 0.119, "weight_percent": 12}]}, "valence_edge": {"note": "It isn't well defined, since the dopant spreads its weight over levels that lie well apart.", "split_between": [{"shift_eV": -0.336, "weight_percent": 28}, {"shift_eV": 0.224, "weight_percent": 70}]}, "next_valleys": [{"band": "conduction", "at": "Γ", "from_the_edge_when_undoped_eV": 0.032, "change_eV": -0.005}, {"band": "conduction", "at": "0.81 of the way from Γ to X", "from_the_edge_when_undoped_eV": 0.3, "change_eV": 0.002}]}, "no_result": {"HSE06": "It wasn't run in this cell."}, "agreement": "The methods that give one agree on the number of free carriers. At the undoped lattice the gap narrows in r²SCAN and TASK."}, "run_times": ["PBEsol relaxation of a doped cell in VASP, 6 runs (64 atoms): 148 to 581 s each on 8 vCPUs (AMD EPYC, Intel Xeon).", "r²SCAN relaxation of a doped cell in VASP (64 atoms): 428 s on 16 vCPUs (Intel Xeon).", "r²SCAN relaxation of a doped cell in VASP, 3 runs (64 to 128 atoms): 661 to 734 s each on 32 vCPUs (AMD EPYC).", "r²SCAN bands of the doped cell in VASP, 2 runs (128 atoms): 1,482 to 3,153 s each on 32 vCPUs (AMD EPYC).", "r²SCAN stress of the doped cell in VASP (128 atoms): 3,336 s on 32 vCPUs (AMD EPYC).", "r²SCAN stress of the undoped cell in VASP (128 atoms): 1,614 s on 32 vCPUs (Intel Xeon).", "r²SCAN bands of the undoped cell in VASP (128 atoms): 1,333 s on 32 vCPUs (Intel Xeon).", "r²SCAN bands of the undoped cell with carriers in a uniform background in VASP (128 atoms): 1,552 s on 32 vCPUs (Intel Xeon).", "TASK bands of the doped cell in VASP (128 atoms): 3,056 s on 32 vCPUs (AMD EPYC).", "TASK bands of the undoped cell in VASP (128 atoms): 1,717 s on 32 vCPUs (AMD EPYC).", "TASK bands of the undoped cell with carriers in a uniform background in VASP (128 atoms): 1,669 s on 32 vCPUs (AMD EPYC).", "LAK bands of the doped cell in VASP (128 atoms): 4,918 s on 32 vCPUs (AMD EPYC).", "LAK bands of the undoped cell in VASP (128 atoms): 926 s on 32 vCPUs (AMD EPYC).", "LAK bands of the undoped cell with carriers in a uniform background in VASP (128 atoms): 1,077 s on 32 vCPUs (Intel Xeon)."]}